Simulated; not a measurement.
{"material": "amorphous Be₀.₇Y₀.₃O₁.₁₅ on monolayer MoS₂", "family": "amorphous insulators on monolayer channels", "design": {"channel": "MoS2", "host": "Be", "guest": "Y", "share": 0.3, "nitrogen": 0}, "what": "one cell of amorphous Be₀.₇Y₀.₃O₁.₁₅", "formula": "Be42Y18O69", "method": "Quenched from the melt with the learned potential PET-MAD, which also gave the vibrations, and relaxed with its cell in r²SCAN (our DFT code). The gap with vibrations is from one snapshot, so its difference from the gap at rest is noisy. A gap is at Γ. It passes over one filled level for every 20 anions, and up to as many empty ones that are spread over fewer than ten atoms. The optical permittivity is from r²SCAN in VASP.", "check_against_measurements": {"summary": "This method failed its check, against 20 barriers for holes by photoemission on MoS₂ and WS₂ of one or more layers. A change of insulator was 1.31 eV off (root mean square), where 0.5 was allowed and predicting no change gives 1.28. The values were 1.0 eV off, and the worst, one each of TiO₂ and ZnO, 2.5 eV. Three changes of channel on silica were 0.95 eV off, against 0.57. Six conduction edges by internal photoemission were from 0.4 eV too low to 1.4 eV too high. These figures are from before hydrogen was tethered to the anions in the melt. The channel's gap, which the barrier for electrons subtracts, is unchecked, as are the density, the permittivity and the bonds.", "properties": {}}, "caveats": ["By our own rule, a cell is partly crystallised if its cations' strongest Bragg peak is over half a perfect crystal's. Glassy ones have 0.15 to 0.4 of it, and some lie between.", "The hybrid's gaps of these glasses can miss those of real films by about 2 eV either way. Silica's is 9.9 eV against a measured 8.9 (Afanas'ev and Stesmans, 2000)."], "quench_ps": 14.7, "partly_crystallised": false, "density_g_cm3": 3.712, "optical_permittivity_zz": 3.143, "gap_ev": {"r2scan": 4.736, "hse06": 5.811, "dielectric_dependent_pbe0": 7.193, "dielectric_dependent_pbe0_with_vibrations": 6.846}, "cations": {"Be": {"anions_around": 3.69, "median_bond_angstrom": 1.619}, "Y": {"anions_around": 6.944, "median_bond_angstrom": 2.325}}, "largest_force_left_ev_angstrom": 0.036, "structure_from_learned_potential": {"lattice_angstrom": [[11.148, 0.0, 0.0], [0.0, 11.148, 0.0], [0.0, 0.0, 11.148]], "sites_fractional": [["O", 0.7714, 0.1156, 0.1955], ["Y", 0.9635, 0.5875, 0.0894], ["O", 0.894, 0.2468, 0.0446], ["Be", 0.669, 0.1238, 0.0778], ["O", 0.1669, 0.9758, 0.7617], ["O", 0.0076, 0.7726, 0.1324], ["O", 0.7489, 0.0352, 0.9931], ["O", 0.5462, 0.0866, 0.1304], ["Be", 0.166, 0.0368, 0.3954], ["Be", 0.7329, 0.69, 0.9549], ["O", 0.3531, 0.2278, 0.2482], ["O", 0.6189, 0.0697, 0.4637], ["O", 0.9208, 0.5523, 0.3242], ["O", 0.6903, 0.6137, 0.2784], ["Y", 0.6124, 0.2688, 0.8143], ["O", 0.9739, 0.629, 0.5426], ["Be", 0.0199, 0.6347, 0.3954], ["O", 0.0279, 0.3962, 0.8963], ["Be", 0.0222, 0.543, 0.6365], ["Be", 0.2264, 0.6548, 0.6715], ["Be", 0.7044, 0.1396, 0.5666], ["Be", 0.3889, 0.3494, 0.5463], ["Y", 0.9876, 0.0515, 0.6659], ["Be", 0.201, 0.8453, 0.7299], ["Be", 0.52, 0.031, 0.7527], ["Be", 0.2889, 0.1739, 0.1437], ["O", 0.5184, 0.8544, 0.1432], ["Be", 0.8158, 0.6188, 0.5469], ["Y", 0.6095, 0.9846, 0.28], ["Be", 0.77, 0.3274, 0.0063], ["O", 0.6767, 0.8741, 0.6004], ["O", 0.0697, 0.0204, 0.288], ["O", 0.3975, 0.6373, 0.9816], ["O", 0.9483, 0.4296, 0.6549], ["Be", 0.3326, 0.2484, 0.381], ["O", 0.7992, 0.4407, 0.096], ["O", 0.6732, 0.2808, 0.5412], ["O", 0.6388, 0.0936, 0.6909], ["O", 0.3416, 0.4509, 0.088], ["Be", 0.3696, 0.6612, 0.8489], ["Y", 0.912, 0.9452, 0.4069], ["O", 0.8446, 0.1126, 0.5344], ["O", 0.1584, 0.7841, 0.6029], ["O", 0.783, 0.6759, 0.674], ["Be", 0.898, 0.3464, 0.1492], ["Be", 0.7991, 0.8018, 0.6048], ["Be", 0.6322, 0.4234, 0.5707], ["Be", 0.2633, 0.617, 0.2983], ["O", 0.6402, 0.4395, 0.7149], ["Be", 0.4594, 0.5838, 0.6261], ["O", 0.7984, 0.3266, 0.8636], ["O", 0.3872, 0.6216, 0.3615], ["O", 0.7746, 0.6711, 0.081], ["O", 0.9751, 0.0287, 0.0751], ["Y", 0.1237, 0.3368, 0.7314], ["O", 0.7571, 0.4961, 0.4948], ["Y", 0.4945, 0.6739, 0.2006], ["O", 0.5685, 0.8076, 0.3795], ["O", 0.8626, 0.3156, 0.296], ["Y", 0.4371, 0.9739, 0.0184], ["Be", 0.0723, 0.5534, 0.8741], ["O", 0.1505, 0.5769, 0.3639], ["Be", 0.9781, 0.4182, 0.3023], ["Be", 0.2803, 0.5931, 0.055], ["Be", 0.5946, 0.9903, 0.5828], ["O", 0.5007, 0.4104, 0.9041], ["O", 0.3016, 0.4017, 0.4274], ["Y", 0.847, 0.8633, 0.0858], ["O", 0.2226, 0.1645, 0.4295], ["Be", 0.7053, 0.5476, 0.137], ["O", 0.2572, 0.901, 0.3895], ["O", 0.0401, 0.787, 0.4051], ["O", 0.2455, 0.9483, 0.0543], ["O", 0.4564, 0.9648, 0.6261], ["O", 0.1298, 0.5553, 0.7246], ["O", 0.4663, 0.6029, 0.7662], ["O", 0.948, 0.6178, 0.8939], ["O", 0.4333, 0.1373, 0.8027], ["Be", 0.7493, 0.2339, 0.2701], ["O", 0.0264, 0.4103, 0.169], ["O", 0.4859, 0.461, 0.5457], ["O", 0.0936, 0.9917, 0.5085], ["Be", 0.8592, 0.1128, 0.0728], ["Be", 0.0159, 0.7636, 0.5592], ["Y", 0.1715, 0.3656, 0.0391], ["O", 0.2792, 0.742, 0.7801], ["Be", 0.351, 0.2044, 0.8934], ["O", 0.2194, 0.2387, 0.875], ["O", 0.4389, 0.2279, 0.4808], ["O", 0.2728, 0.6784, 0.1765], ["O", 0.9887, 0.1661, 0.8277], ["Y", 0.5023, 0.3062, 0.1447], ["Be", 0.782, 0.5484, 0.3626], ["Be", 0.1745, 0.4474, 0.4017], ["O", 0.6182, 0.2571, 0.3065], ["Be", 0.1193, 0.2467, 0.4694], ["O", 0.6519, 0.2521, 0.0208], ["Be", 0.6344, 0.7698, 0.5028], ["Be", 0.9319, 0.2781, 0.9], ["Be", 0.6884, 0.9442, 0.9093], ["O", 0.1559, 0.5642, 0.9906], ["O", 0.7476, 0.8203, 0.9074], ["O", 0.6637, 0.6017, 0.8797], ["Be", 0.0576, 0.0895, 0.1718], ["Be", 0.7178, 0.7471, 0.3295], ["Y", 0.168, 0.8469, 0.1997], ["O", 0.5579, 0.9375, 0.8566], ["Be", 0.458, 0.5017, 0.0082], ["O", 0.3241, 0.6122, 0.5765], ["O", 0.9223, 0.8643, 0.6004], ["Y", 0.8228, 0.5091, 0.7927], ["Y", 0.3919, 0.7859, 0.491], ["O", 0.3015, 0.3074, 0.6481], ["Be", 0.1466, 0.8633, 0.4758], ["Y", 0.3227, 0.119, 0.6152], ["O", 0.0577, 0.2199, 0.5875], ["O", 0.5655, 0.5121, 0.1122], ["Y", 0.1285, 0.0686, 0.9376], ["Be", 0.3765, 0.5233, 0.4646], ["O", 0.0649, 0.3622, 0.4086], ["O", 0.1511, 0.1755, 0.1195], ["Be", 0.5775, 0.2183, 0.4387], ["Be", 0.5615, 0.5089, 0.8195], ["Y", 0.6099, 0.7528, 0.7557], ["O", 0.7764, 0.8685, 0.2716], ["O", 0.7724, 0.731, 0.4615], ["O", 0.5424, 0.6931, 0.5771], ["Y", 0.8735, 0.3171, 0.5082], ["O", 0.3679, 0.1802, 0.0278]]}, "structure_after_r2scan": {"lattice_angstrom": [[11.073, -0.026, 0.026], [-0.026, 11.001, -0.181], [0.026, -0.181, 11.324]], "sites_fractional": [["O", 0.7746, 0.1105, 0.1849], ["Y", 0.9578, 0.59, 0.0963], ["O", 0.8968, 0.2502, 0.0409], ["Be", 0.6722, 0.1236, 0.0708], ["O", 0.1754, 0.9856, 0.7544], ["O", 0.0006, 0.7769, 0.1437], ["O", 0.7557, 0.0425, 0.9809], ["O", 0.5503, 0.0826, 0.1209], ["Be", 0.165, 0.0357, 0.3929], ["Be", 0.7319, 0.69, 0.9571], ["O", 0.3568, 0.2173, 0.2471], ["O", 0.6219, 0.0649, 0.4648], ["O", 0.9197, 0.5509, 0.329], ["O", 0.6897, 0.6125, 0.2808], ["Y", 0.6123, 0.2678, 0.8162], ["O", 0.9765, 0.6272, 0.5446], ["Be", 0.0212, 0.6321, 0.3983], ["O", 0.028, 0.401, 0.8962], ["Be", 0.0227, 0.5436, 0.6382], ["Be", 0.2268, 0.6553, 0.6732], ["Be", 0.7061, 0.1399, 0.5647], ["Be", 0.3927, 0.346, 0.545], ["Y", 0.9895, 0.0555, 0.6649], ["Be", 0.2071, 0.8518, 0.7257], ["Be", 0.518, 0.0322, 0.7507], ["Be", 0.288, 0.171, 0.141], ["O", 0.5084, 0.855, 0.1511], ["Be", 0.8181, 0.6185, 0.5473], ["Y", 0.6037, 0.9907, 0.2784], ["Be", 0.7704, 0.3304, 0.0066], ["O", 0.677, 0.875, 0.6043], ["O", 0.0688, 0.0197, 0.2857], ["O", 0.3924, 0.6373, 0.9788], ["O", 0.9483, 0.4287, 0.6546], ["Be", 0.3355, 0.2417, 0.3792], ["O", 0.7979, 0.4424, 0.1009], ["O", 0.6749, 0.2802, 0.5354], ["O", 0.6373, 0.0972, 0.6873], ["O", 0.3396, 0.4511, 0.088], ["Be", 0.3673, 0.6626, 0.8485], ["Y", 0.9105, 0.9408, 0.4101], ["O", 0.8478, 0.1136, 0.533], ["O", 0.1638, 0.7881, 0.6006], ["O", 0.7849, 0.677, 0.6736], ["Be", 0.8975, 0.347, 0.1497], ["Be", 0.8, 0.8037, 0.606], ["Be", 0.6321, 0.4219, 0.5702], ["Be", 0.2639, 0.6152, 0.2995], ["O", 0.6391, 0.4359, 0.7137], ["Be", 0.4586, 0.5826, 0.6258], ["O", 0.7986, 0.3298, 0.8663], ["O", 0.3868, 0.6177, 0.3645], ["O", 0.7661, 0.6746, 0.0842], ["O", 0.9786, 0.0279, 0.0698], ["Y", 0.1295, 0.3426, 0.7336], ["O", 0.7559, 0.4962, 0.4944], ["Y", 0.4947, 0.6735, 0.2093], ["O", 0.5691, 0.8068, 0.3837], ["O", 0.8621, 0.3125, 0.2926], ["Y", 0.4366, 0.9659, 0.0166], ["Be", 0.0655, 0.5537, 0.8839], ["O", 0.1508, 0.5727, 0.3626], ["Be", 0.9782, 0.4164, 0.303], ["Be", 0.2791, 0.5951, 0.0572], ["Be", 0.5942, 0.9901, 0.5823], ["O", 0.4973, 0.4108, 0.9016], ["O", 0.3015, 0.3969, 0.4269], ["Y", 0.8417, 0.8695, 0.0919], ["O", 0.2243, 0.1621, 0.4272], ["Be", 0.7025, 0.5497, 0.1389], ["O", 0.2577, 0.8979, 0.388], ["O", 0.04, 0.7833, 0.4096], ["O", 0.2433, 0.9465, 0.0521], ["O", 0.4538, 0.9635, 0.6234], ["O", 0.128, 0.5601, 0.7273], ["O", 0.4645, 0.6025, 0.7648], ["O", 0.9404, 0.6192, 0.9039], ["O", 0.4328, 0.1394, 0.8001], ["Be", 0.7513, 0.2271, 0.2655], ["O", 0.0254, 0.4127, 0.1713], ["O", 0.4878, 0.4597, 0.5431], ["O", 0.0932, 0.9927, 0.505], ["Be", 0.8637, 0.1137, 0.0625], ["Be", 0.0186, 0.7643, 0.5601], ["Y", 0.1678, 0.3673, 0.0394], ["O", 0.2804, 0.7477, 0.78], ["Be", 0.3531, 0.2064, 0.8941], ["O", 0.222, 0.2449, 0.8757], ["O", 0.4404, 0.2232, 0.4782], ["O", 0.2752, 0.6774, 0.1814], ["O", 0.9907, 0.1671, 0.8288], ["Y", 0.5018, 0.3034, 0.1443], ["Be", 0.7802, 0.5496, 0.3649], ["Be", 0.1751, 0.4432, 0.3996], ["O", 0.6187, 0.2423, 0.3048], ["Be", 0.1233, 0.2469, 0.4708], ["O", 0.6516, 0.2547, 0.021], ["Be", 0.6338, 0.7701, 0.506], ["Be", 0.9327, 0.2814, 0.8991], ["Be", 0.6913, 0.9465, 0.9051], ["O", 0.1511, 0.5693, 0.9973], ["O", 0.7466, 0.8206, 0.9117], ["O", 0.6617, 0.6017, 0.8788], ["Be", 0.0583, 0.0881, 0.1707], ["Be", 0.7129, 0.7504, 0.3345], ["Y", 0.1698, 0.8481, 0.1976], ["O", 0.5595, 0.9394, 0.8519], ["Be", 0.4558, 0.5018, 0.0076], ["O", 0.3231, 0.6093, 0.5779], ["O", 0.9245, 0.8659, 0.6033], ["Y", 0.8211, 0.5099, 0.7909], ["Y", 0.3903, 0.7859, 0.4954], ["O", 0.3066, 0.3098, 0.6479], ["Be", 0.1475, 0.863, 0.4735], ["Y", 0.3174, 0.1179, 0.6152], ["O", 0.0676, 0.2211, 0.59], ["O", 0.5631, 0.5119, 0.112], ["Y", 0.1316, 0.0707, 0.9359], ["Be", 0.3757, 0.5203, 0.465], ["O", 0.0638, 0.3581, 0.4079], ["O", 0.1501, 0.1781, 0.12], ["Be", 0.5795, 0.214, 0.4383], ["Be", 0.5582, 0.5081, 0.8181], ["Y", 0.6119, 0.7519, 0.7558], ["O", 0.7709, 0.871, 0.2761], ["O", 0.774, 0.7321, 0.4631], ["O", 0.5416, 0.6929, 0.5783], ["Y", 0.8749, 0.3184, 0.5041], ["O", 0.3661, 0.1751, 0.0253]]}, "run_times": ["r²SCAN and HSE06 on the channel in our DFT code, 2 runs (3 to 12 atoms): 8 to 30 s each on 16 vCPUs (AMD EPYC, Intel Xeon).", "melt, quench and vibrations of the glass with PET-MAD, 6 runs (129 atoms): 2,192 to 3,341 s each on 4 vCPUs (AMD EPYC).", "r²SCAN relaxation of the glass in our DFT code, 6 runs (129 atoms): 73 to 225 s each on 16 vCPUs (AMD EPYC, Intel Xeon).", "levels of the glass in our DFT code, once with HSE06 and twice with dielectric-dependent PBE0, 6 runs (129 atoms): 179 to 435 s each on 16 vCPUs (AMD EPYC, Intel Xeon).", "melt and quench of the film with PET-MAD, 16 runs (154 atoms): 1,978 to 3,199 s each on 4 vCPUs (AMD EPYC).", "relaxation of the sheet on the film with PET-MAD and D3, 16 runs (190 atoms): 588 to 1,323 s each on 4 vCPUs (AMD EPYC).", "r²SCAN+rVV10 relaxation of the stack in our DFT code, 16 runs (190 atoms): 67 to 285 s each on 16 vCPUs (AMD EPYC)."]}